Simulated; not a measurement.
{"formula": "Y2Rh6C", "space_group": "Fm-3m", "property": "relaxed structure and formation energy", "method": {"name": "r²SCAN", "program": "dft", "known_error": "On alloys and other crystals with few anions or none in our tests, it missed measured formation enthalpies by 0.05 eV per atom and volumes by 1.5% on average. Its competing phases and elements may have used any of our builds. Put on one zero, their energies agreed within 0.13 meV per atom in nine of ten, but about one magnetic run in fifty ended in another state."}, "notes": ["A learned potential took the relaxation's first steps, and DFT finished it. No distortion of lower symmetry was looked for, except any that an order of spins or orbitals brings, so the crystal may be unstable against one.", "The hull is built from a list of measured and predicted phases of these elements, in the same method. Most of those were relaxed by a learned potential and then loosely by DFT, which in a few left the potential's cell as it was.", "In our tests the cohesive energies of 22 transition metals missed by 0.4 eV per atom on average, and a compound carries its elements' errors in proportion.", "The states at the Fermi level are averaged over about 0.1 eV.", "The formation energy is relative to hcp Y (ferromagnetic in r²SCAN, unlike the real metal; the moments lower that metal by about 40 meV per Y atom), fcc Rh and graphite.", "Our list of phases has no other structure of this formula, so none was compared."], "structure": {"cell": {"a": 8.139}, "sites": [["Y", "8c", 0.25, 0.25, 0.25], ["Rh", "24e", 0.2538, 0, 0], ["C", "4a", 0, 0, 0]], "relaxed_in": "r²SCAN", "before_relaxation": {"source": "a calculated one from the Alexandria database", "space_group": "Fm-3m", "cell": {"a": 8.224}, "sites": [["Y", "8c", 0.25, 0.25, 0.25], ["Rh", "24e", 0.2535, 0, 0], ["C", "4a", 0, 0, 0]]}}, "values": {"formation_energy_eV_per_atom": -0.615, "energy_above_hull_meV_per_atom": 0, "cohesive_energy_eV_per_atom": 6.0, "band_gap_eV": 0.0, "states_at_fermi_level_per_eV_per_atom": 0.68, "unenhanced_sommerfeld_coefficient_mJ_per_K2_per_mol_of_atoms": 1.61, "density_g_per_cm3": 9.95, "volume_Å3_per_atom": 14.98, "magnetic_order": "none", "dimensions_of_bonding": 3, "is_polar": false, "nearest_neighbours_Å": {"Rh–C": 2.07, "Y–Rh": 2.88}, "neighbours": {"Y": "12 Rh at 2.88 Å [cuboctahedron]", "Rh": "1 C at 2.07 Å, 8 Rh (4 at 2.83 and 4 at 2.92 Å) and 4 Y at 2.88 Å", "C": "6 Rh at 2.07 Å [CRh₆ octahedron]"}, "lowest_mixture_of_other_formulas": [{"formula": "YRh3C", "space_group": "Pm-3m", "share_of_atoms": 0.556, "formation_energy_eV_per_atom": -0.546, "structure_is_from": "the Materials Project"}, {"formula": "YRh3", "space_group": "P6_3/mmc", "share_of_atoms": 0.444, "formation_energy_eV_per_atom": -0.598, "structure_is_from": "the Materials Project"}], "energy_above_that_mixture_meV_per_atom": -46}, "notes_on_the_results": {"notes": ["The relaxed crystal is itself among the listed phases, one from Alexandria.", "No lower state came from starting with parallel or opposed spins."]}, "run_times": {"relaxation_and_ground_state": ["The learned potential PET-MAD, first guess at the structure, which DFT may not use (9 atoms): 14 s on 4 vCPUs (AMD EPYC).", "r²SCAN single point, 11 runs: from 5 s (9 atoms, 6×6×6 k-mesh, light settings) to 22 s (18 atoms, 108 k-points, spin-polarised, light settings) on 4 vCPUs (AMD EPYC), summing to 2.3 min.", "r²SCAN relaxation (9 atoms, 7×7×7 k-mesh, 5 steps): 9 s on 4 vCPUs (AMD EPYC).", "r²SCAN single point with band energies (9 atoms, 7×7×7 k-mesh, bands at 72 k-points): 11 s on 4 vCPUs (AMD EPYC).", "Together these used 12 vCPU-minutes."]}}